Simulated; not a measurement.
{"formula": "CuMnO2", "space_group": "C2/m", "property": "the elastic constants, and the bulk, shear and Young's moduli", "method": {"name": "small strains, starting from the crystal as relaxed in LAK", "program": "VASP 6.6.1", "run_in": "LAK", "as_run": ["VASP strained the relaxed crystal, in LAK."], "by_quantity": ["bulk modulus: LAK, Hill's mean"], "in_general": "The cell is strained slightly along each independent direction, its atoms are relaxed, and the elastic constants are read from the stresses, in the ground state's own method and magnetic order. The moduli are Hill's means for a dense polycrystal at 0 K. They say how a perfect crystal gives at first, and nothing of when it yields or breaks. Our DFT code, VASP or ABINIT gives the forces and stresses, and our own scripts fit the constants to them. Outside our DFT code they also relax the atoms, and they correct VASP's stress for its cutoff."}, "notes": ["VASP strained the relaxed crystal, in LAK."], "caution": "Some of these results are doubtful; see the notes after them.", "values": {"bulk_modulus_in_GPa": 118, "shear_modulus_in_GPa": 47, "Young's_modulus_in_GPa": 124}, "structure": {"cell": {"a": 5.725, "b": 2.916, "c": 5.937, "beta": 104.21}, "sites": [["Cu", "2a", 0, 0, 0], ["Mn", "2d", 0, 0.5, 0.5], ["O", "4i", 0.091, 0, 0.322]], "relaxed_in": "LAK", "starting_structure": "a calculated one from the Materials Project"}, "notes_on_the_results": {"notes": ["Elastic constants in GPa (atoms relaxed under strains of about 1%, x along a and y in the plane of a and b, averaged over magnetic domains): C₁₁ = 113, C₁₂ = 55.0, C₁₃ = 73.5, C₂₂ = 275, C₂₃ = 104, C₃₃ = 369, C₄₄ = 32.4, C₅₅ = 21.7, C₆₆ = 45.7, C₁₅ = −2.5, C₂₅ = −2.4, C₃₅ = −2.0, C₄₆ = −3.9.", "A polycrystal, by Hill's mean: bulk modulus 118 GPa, shear modulus 46.8 GPa, Young's modulus 124 GPa, Poisson's ratio 0.32. The crystal is so anisotropic that the mean is only a rough guide, since Reuss's and Voigt's bounds put the bulk modulus between 99.3 and 136 GPa and the shear modulus between 38.6 and 54.9 GPa."]}, "run_times": {"this_calculation": ["The learned potential PET-OMat, finite-difference Hessian to precondition DFT's relaxation, 13 runs (8 atoms): 7 to 10 s each on 4 vCPUs (AMD EPYC), summing to 1.8 min.", "VASP, LAK relaxation in a fixed cell for the elastic constants, 13 runs (8 atoms, 200 k-points, spin-polarised): from 6.5 min to 12 min (both of those: 3 steps) on 16 vCPUs, summing to 2.1 h.", "Together these used 34 vCPU-hours."]}}